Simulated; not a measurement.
{"reaction": "V(NtBu)(NEt2)3 → V(NtBu)(NEt2)2 + NEt2", "what": "Loss of NEt2 from (tert-butylimido)tris(diethylamido)vanadium as a radical, in the gas", "ligands": {"NtBu": "tert-butylimido", "NEt2": "diethylamido"}, "about": "Each species is calculated as one uncharged molecule in vacuum, in its lowest form found, whatever its form in a real solid, liquid or vapour. Molecules are chosen to fill series, and some have never been made.", "series": ["Loss of NEt2 from M(NtBu)(NEt2)3 as a radical, in the gas", "Loss of X from V(NtBu)X3 as a radical, in the gas"], "method": {"program": "The DFT code, in Gaussian basis sets, with all electrons and scalar relativity (X2C).", "structures": "Shapes, conformers and spins were searched with the learned potential OrbMol-v2. The lowest few of each spin were then relaxed in PBE0-D3(BJ), which also gave the harmonic vibrations. That used x2c-TZVPPall on C and H, and the energies' basis on other atoms.", "energies": "Single points on those structures, each with a search for lower electronic states, in x2c-TZVPPall (quadruple zeta from K on) with added diffuse functions, and with no counterpoise correction. Open shells are unrestricted, and so is a singlet where that lowers it. Each species has the spin that is lowest in ωB97M-V, which is the main method. ωB97M(2) is a double hybrid. Its second-order term can fail badly for a partly filled d shell, above all in the first row.", "thermal_terms": "An ideal gas at 1 bar, of rigid rotors with PBE0-D3(BJ)'s unscaled harmonic vibrations. The entropy of modes under about 100 cm⁻¹ is damped by Grimme's formula. Only one conformer counts, so entropies and free energies of floppy molecules are rough. All the methods share these terms, and the spin–orbit shift.", "charges_and_bond_orders": "Intrinsic charges and spin populations come from the DFT code's own form of intrinsic atomic orbitals, and bond orders are Wiberg–Mayer indices in similar orbitals.", "spin_orbit_coupling": "Only degenerate radicals' first-order lowering is counted, from their PBE0 orbitals, or for a free atom from the DFT code's built-in PBE atom."}, "check_against_measurements": "This reaction counts as unchecked, as the check had too few cases like it. On 30 measured transition metals' bond enthalpies (nearly all to F, Cl or methyl, and none of them to Zr or Hf), ωB97M-V is off by a mean of 18 kJ/mol (4.8%), and passes the marks that were set beforehand.", "check_of_the_search": "Of 139 random reactions that were searched again, with 2.5 times the effort and other random starts, 0 of 263 species and 2 of 32 saddles came out over 4 kJ/mol lower. The largest fall in a barrier was 41 kJ/mol (13%). The reaction enthalpies moved by a mean of 0.1 kJ/mol (0.04%). That leaves out 1 whose repeat hadn't ended.", "doubts": ["Some of these results are doubtful; see the notes after them."], "products_less_reactants": {"enthalpy_at_298_K_kJ_per_mol": {"ωB97M-V": 264.9, "PBE0-D3(BJ)": 265.6, "r²SCAN-D4": 280.6, "ωB97M(2)": 321.1}, "agreement": "The 4 values agree on its sign. They span 56 kJ/mol, or 21% of ωB97M-V's.", "its_parts_kJ_per_mol": {"ωB97M-V electronic energy": 278.9, "spin–orbit shift": 0.0, "PBE0-D3(BJ) zero-point energy": -17.2, "heating to 298 K": 3.2}, "PBE0-D3(BJ)_entropy_at_298_K_J_per_mol_K": 230, "ωB97M-V_Gibbs_energy_at_1_bar_kJ_per_mol": {"298 K": 196, "500 K": 149, "700 K": 103}, "D3(BJ)_dispersion's_part_of_PBE0's_value_kJ_per_mol": 46.6}, "the_broken_bond_in_PBE0-D3(BJ)": {"ligand": "NEt2", "distances_Å": {"V–N": 1.875}, "bond_order": 0.85, "relaxed_force_constant_N_per_m": 304, "ligand's_intrinsic_charge_e": -0.34, "ligand's_Bader_charge_e": -0.49, "electronic_energy_to_part_the_unrelaxed_fragments_kJ_per_mol": 339, "their_relaxation_afterwards_kJ_per_mol": {"the rest": -44, "the ligand": -16}}, "ceilings_on_the_rate": {"method": "A rough ceiling, as no path was searched: the equilibrium constant, times the rate at which the two products would rejoin if every collision of hard spheres 5 Å across did so, and at most kT/h. A barrier to rejoining, a change of spin or the need to line up makes the real rate lower, perhaps by powers of ten. It's the forward rate alone, in the high-pressure limit, so a small molecule at a reactor's pressure can be far slower, and a surface far faster. The rates aren't checked against measurements, and an error of 10 kJ/mol changes one 8-fold at 300 °C. The methods share their entropies, whose error can be tenfold too, and isn't in the spread.", "200 °C": {"log10_of_the_rate_per_s": {"ωB97M-V": -7.5, "PBE0-D3(BJ)": -7.5, "r²SCAN-D4": -9.2, "ωB97M(2)": -13.7}, "spread_across_methods_in_powers_of_ten": 6.2, "in_ωB97M-V": {"set_by": "the products' parting", "ΔH_kJ_per_mol": 264, "log10_of_the_prefactor_of_exp(−ΔH/RT)_per_s": 21.6}}, "300 °C": {"log10_of_the_rate_per_s": {"ωB97M-V": -2.4, "PBE0-D3(BJ)": -2.5, "r²SCAN-D4": -3.8, "ωB97M(2)": -7.5}, "spread_across_methods_in_powers_of_ten": 5.1, "in_ωB97M-V": {"set_by": "the products' parting", "ΔH_kJ_per_mol": 263, "log10_of_the_prefactor_of_exp(−ΔH/RT)_per_s": 21.5}}, "400 °C": {"log10_of_the_rate_per_s": {"ωB97M-V": 1.1, "PBE0-D3(BJ)": 1.1, "r²SCAN-D4": -0.1, "ωB97M(2)": -3.2}, "spread_across_methods_in_powers_of_ten": 4.4, "in_ωB97M-V": {"set_by": "the products' parting", "ΔH_kJ_per_mol": 262, "log10_of_the_prefactor_of_exp(−ΔH/RT)_per_s": 21.4}}}, "species": [{"species": "V(NtBu)(NEt2)3", "name": "(tert-butylimido)tris(diethylamido)vanadium", "formula": "C16H39N4V", "spin": "singlet", "starts_relaxed": {"by the learned potential": 60, "by DFT, until clearly higher": 2}, "in_PBE0-D3(BJ)": {"bonds_to_the_centre": [{"ligand": "NtBu", "count": 1, "distances_Å": {"V–N": 1.63}, "bond_order": 2.02, "relaxed_force_constant_N_per_m": 683, "ligand's_intrinsic_charge_e": -0.35}, {"ligand": "NEt2", "count": 1, "distances_Å": {"V–N": 1.859}, "bond_order": 0.94, "relaxed_force_constant_N_per_m": 321, "ligand's_intrinsic_charge_e": -0.3}, {"ligand": "NEt2", "count": 1, "distances_Å": {"V–N": 1.875}, "bond_order": 0.85, "relaxed_force_constant_N_per_m": 304, "ligand's_intrinsic_charge_e": -0.34}, {"ligand": "NEt2", "count": 1, "distances_Å": {"V–N": 1.839}, "bond_order": 1.02, "relaxed_force_constant_N_per_m": 342, "ligand's_intrinsic_charge_e": -0.24}], "angles_degrees": {"N–V–N": [106, 107, 110, 114]}, "centre's_charge_e": {"intrinsic": 1.22, "Bader": 2.02}, "dipole_moment_D": 0.41, "highest_filled_level_eV": -5.66, "orbital_gap_eV": 4.79, "zero_point_energy_kJ_per_mol": 1429.5, "entropy_at_298_K_J_per_mol_K": 772, "strongest_harmonic_infrared_bands_[cm⁻¹,km/mol]": [[1042, 180], [1312, 341], [3013, 182], [3046, 246], [3125, 252]], "atoms_Å": "V 0.000 0.000 0.000; C 1.299 -3.018 -1.585; C -0.022 -2.333 -1.933; C -0.046 -1.967 -3.417; C -1.191 -3.264 -1.612; N -0.161 -1.137 -1.156; H 1.322 -3.274 -0.525; H 2.137 -2.352 -1.796; H 1.425 -3.932 -2.170; H -0.969 -1.440 -3.665; H 0.018 -2.866 -4.034; H 0.797 -1.320 -3.665; H -1.189 -3.524 -0.552; H -1.116 -4.185 -2.194; H -2.141 -2.782 -1.848; C -0.482 2.703 -2.675; C 0.660 1.786 -2.260; N 0.696 1.506 -0.840; C 1.095 2.625 -0.004; C 2.514 3.114 -0.260; H -0.473 2.859 -3.756; H -0.413 3.684 -2.201; H -1.441 2.259 -2.399; H 0.558 0.835 -2.779; H 1.613 2.223 -2.587; H 1.029 2.307 1.040; H 0.400 3.470 -0.111; H 3.224 2.288 -0.189; H 2.790 3.870 0.479; H 2.620 3.568 -1.246; C 3.457 0.073 2.039; C 2.530 -0.730 1.136; N 1.123 -0.506 1.413; C 0.639 -1.149 2.619; C 0.340 -2.633 2.452; H 3.335 -0.198 3.089; H 3.254 1.141 1.942; H 4.501 -0.106 1.771; H 2.782 -1.797 1.212; H 2.724 -0.450 0.097; H 1.370 -1.015 3.426; H -0.271 -0.641 2.944; H 0.012 -3.073 3.397; H -0.450 -2.773 1.712; H 1.220 -3.184 2.116; C -2.544 2.562 1.079; C -1.828 1.342 1.637; N -1.680 0.238 0.710; C -2.915 -0.421 0.328; C -3.437 -0.017 -1.041; H -2.552 3.369 1.816; H -2.042 2.918 0.178; H -3.581 2.335 0.825; H -0.831 1.639 1.983; H -2.356 0.986 2.534; H -3.676 -0.214 1.091; H -2.753 -1.501 0.335; H -4.346 -0.573 -1.284; H -3.666 1.049 -1.087; H -2.683 -0.234 -1.799"}}, {"species": "V(NtBu)(NEt2)2", "name": "(tert-butylimido)bis(diethylamido)vanadium", "formula": "C12H29N3V", "spin": "doublet", "⟨S²⟩_in_ωB97M-V": 0.775, "starts_relaxed": {"by the learned potential": 72, "by DFT, until clearly higher": 2}, "in_PBE0-D3(BJ)": {"bonds_to_the_centre": [{"ligand": "NtBu", "count": 1, "distances_Å": {"V–N": 1.632}, "bond_order": 2.04, "relaxed_force_constant_N_per_m": 687, "ligand's_intrinsic_charge_e": -0.41}, {"ligand": "NEt2", "count": 2, "distances_Å": {"V–N": 1.864}, "bond_order": 0.92, "relaxed_force_constant_N_per_m": 282, "ligand's_intrinsic_charge_e": -0.34}], "angles_degrees": {"N–V–N": [113, 114, 133]}, "centre's_charge_e": {"intrinsic": 1.09, "Bader": 1.74}, "centre's_intrinsic_spin_population": 1.29, "dipole_moment_D": 1.36, "highest_filled_level_eV": -5.65, "orbital_gap_eV": 4.86, "zero_point_energy_kJ_per_mol": 1059.8, "entropy_at_298_K_J_per_mol_K": 665, "strongest_harmonic_infrared_bands_[cm⁻¹,km/mol]": [[1040, 135], [1321, 392], [3043, 175], [3123, 253], [3131, 155]], "atoms_Å": "V 0.000 0.000 0.000; C -0.520 0.779 -3.710; C -0.997 -0.403 -2.867; C -2.525 -0.464 -2.874; C -0.422 -1.706 -3.422; N -0.536 -0.225 -1.525; H -0.855 0.677 -4.744; H 0.570 0.835 -3.700; H -0.913 1.714 -3.306; H -2.903 -0.609 -3.889; H -2.942 0.464 -2.479; H -2.873 -1.290 -2.252; H -0.762 -1.874 -4.447; H 0.668 -1.672 -3.419; H -0.740 -2.551 -2.808; C 3.209 0.640 1.935; C 2.283 -0.520 1.603; N 1.780 -0.501 0.240; C 2.723 -0.995 -0.745; C 2.727 -2.512 -0.851; H 3.576 0.564 2.961; H 4.075 0.657 1.271; H 2.687 1.593 1.823; H 1.436 -0.511 2.301; H 2.794 -1.472 1.797; H 2.465 -0.566 -1.714; H 3.735 -0.640 -0.508; H 2.971 -2.981 0.104; H 3.462 -2.848 -1.586; H 1.741 -2.865 -1.159; C -1.270 0.324 3.587; C -0.845 1.226 2.438; N -1.275 0.756 1.134; C -2.657 1.074 0.824; C -2.822 2.464 0.231; H -0.949 0.735 4.547; H -0.833 -0.671 3.474; H -2.354 0.207 3.618; H -1.221 2.244 2.608; H 0.248 1.326 2.449; H -3.035 0.334 0.118; H -3.273 0.984 1.728; H -2.442 3.235 0.906; H -2.267 2.535 -0.706; H -3.874 2.682 0.032"}}, {"species": "NEt2", "name": "diethylaminyl radical", "formula": "C4H10N", "smiles": "CC[N]CC", "spin": "doublet", "⟨S²⟩_in_ωB97M-V": 0.754}], "notes_on_the_results": {"doubts": ["The reaction energy by ωB97M(2) lies 40 kJ/mol outside the range of ωB97M-V, PBE0-D3(BJ) and r²SCAN-D4. Either side may be wrong, as where one determinant describes a species badly."]}, "run_times": ["search over shapes, conformers and spins, with the learned potential OrbMol-v2, 3 runs (15 to 60 atoms): 29 to 1,635 s each on 4 vCPUs (AMD EPYC).", "PBE0-D3(BJ) relaxations and vibrations, in the DFT code (60 atoms): 1,160 s on 32 vCPUs (AMD EPYC).", "single points in four functionals, with PBE0's charges and bond orders, in the DFT code (60 atoms): 646 s on 32 vCPUs (AMD EPYC).", "PBE0-D3(BJ) relaxations and vibrations, in the DFT code (45 atoms): 2,002 s on 16 vCPUs (AMD EPYC).", "single points in four functionals, with PBE0's charges and bond orders, in the DFT code (45 atoms): 772 s on 16 vCPUs (AMD EPYC).", "PBE0-D3(BJ) relaxations and vibrations, in the DFT code (15 atoms): 48 s on 4 vCPUs (AMD EPYC).", "single points in four functionals, with PBE0's charges and bond orders, in the DFT code (15 atoms): 64 s on 4 vCPUs (AMD EPYC).", "PBE0-D3(BJ) single points of the two unrelaxed fragments, in the DFT code (45 atoms): 47 s on 16 vCPUs (AMD EPYC)."]}